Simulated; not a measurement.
{"formula": "CoNi2Rh", "space_group": "Pmm2", "property": "magnetocrystalline anisotropy and orbital moments", "method": {"name": "r²SCAN with spin–orbit coupling, in the projected form, by second variation, summed by tetrahedra", "program": "dft", "known_error": "On 20 ferromagnetic metals in our tests, given their measured structures and orders, it had the measured easy direction for 16 and the anisotropy constant within a factor of two for 10, but another order can reverse its sign. r²SCAN has no unique form for spins that can tilt. On 60 random magnets with small cells, in the DFT code but with smearing, older PAW data and coarser k-meshes, the spin–orbit part in its multicollinear form, which we trust less, differed from the projected form's by a median of 21%, and had the other sign for 6. In the projected form, second variation came within 10% of self-consistent runs for 56 of the 58 of those that had both."}, "notes": ["The anisotropy field is 2K/M, the magnetic hardness is √(K/μ₀M²), and the bound on the energy product is for a coercivity as large as that field.", "The anisotropy is for 0 K, and includes the dipolar energy. We haven't tested the orbital moments against measurements.", "An element's sites are numbered as they come in the structure.", "The remaining notes are on the crystal's structure and ground state.", "r²SCAN puts the magnetic metals Cr, Fe and Co too low in energy beside many of their compounds, so one that has been made can seem unstable, most of all where that element is among its competing phases.", "r²SCAN can give a metal moments that are too large, or that the real one lacks, and can choose the wrong order."], "caution": "The crystal's structure or ground state is in some doubt; see the notes after the results.", "structure": {"cell": {"a": 2.569, "b": 3.522, "c": 5.12}, "sites": [["Co", "1a", 0, 0, 0], ["Ni", "1a", 0, 0, 0.4724], ["Ni", "1d", 0.5, 0.5, 0.2369], ["Rh", "1d", 0.5, 0.5, 0.7367]], "relaxed_in": "r²SCAN", "starting_structure": "a calculated one from the Alexandria database"}, "values": {"anisotropy_constant_MJ_per_m3": 1.21, "anisotropy_energy_meV_per_magnetic_atom": 0.12, "easy_axis": "c", "hard_axis": "a", "direction_is_clear_of_the_k_point_error": true, "anisotropy_field_T": 2.7, "magnetic_hardness_parameter": 1.11, "bound_on_the_energy_product_kJ_per_m3": 245, "spin_magnetisation_T": 1.11, "orbital_moments_μB": {"spins along c": {"Co": 0.089, "Ni1": 0.054, "Ni2": 0.059, "Rh": 0.057}, "spins along b": {"Co": 0.089, "Ni1": 0.056, "Ni2": 0.052, "Rh": 0.055}}}, "ground_state": {"method": "r²SCAN", "program": "dft", "energy_above_hull_meV_per_atom": 37, "magnetic_order": "ferromagnetic"}, "notes_on_the_results": {"notes": ["Spin–orbit coupling is added to the collinear state by second variation. In r²SCAN the spin moments within atomic spheres are Co 2.13, Ni1 0.85, Ni2 0.88, Rh 0.86 μB. The magnetic atoms are taken to be those of Co, Ni1 and Ni2.", "The easiest direction is c. Spins along b cost 0.116 meV per magnetic atom more, and along a, the hardest, 0.260. The barrier between the first two is K = 1.21 MJ/m³, to within about 0.05 from the k-points and how they are summed.", "In meV per magnetic atom, the energy along b less that along c is made of +0.113 from spin–orbit coupling in second variation with smearing, +0.005 from removing the smearing and −0.002 from the dipolar fields between the atoms (without a sample's shape). Half the change in each element's spin–orbit energy is Co +0.039, Ni −0.021, Rh +0.095. That splits what two elements cause together equally between them, and would add up to the first part if second order were exact.", "Orbital moments are means over a site's atoms, projected on orthogonalised (Löwdin) atomic orbitals, in second variation, and positive where parallel to the atom's spin.", "The dipolar part is summed over the spin density of the run without spin–orbit coupling. It leaves out each atom's field on itself, taking an atom to be all the points that lie nearest to it.", "In its projected form, r²SCAN sees the spin density only along the direction that is being tested, so a tilt of the spins away from that direction has no exchange field.", "The finest k-mesh has 23,328 points. The directions' energies are summed on it by tetrahedra, which have no smearing but converge more slowly with the k-mesh. The density, the spin and orbital moments and the elements' shares have a Gaussian smearing of 0.1 eV. The PAW data and the cutoff, of 561 eV, are the defaults of the DFT code.", "The remaining notes are on the crystal's structure and ground state.", "The ground state leaves out spin–orbit coupling, which is strong on Rh, and can change or remove the moments, and with them the order and any gap."]}, "run_times": {"this_property": ["r²SCAN single point (4 atoms, 864 k-points, spin-polarised): 26 s on 4 vCPUs (Intel Xeon).", "NumPy and SciPy, dipolar sum over the spin density: 1 s on 4 vCPUs (Intel Xeon).", "r²SCAN single point with force-theorem magnetic anisotropy, continued from the converged state, 2 runs (4 atoms, 864 k-points, spin-polarised): 2.7 min (6,912-point k-mesh for the non-self-consistent bands) and 7.2 min (23,328-point k-mesh for the non-self-consistent bands) on 4 vCPUs (Intel Xeon).", "Together these used 42 vCPU-minutes."]}}